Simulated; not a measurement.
{"formula": "ZrS2", "space_group": "P-3m1", "property": "point defect", "of": {"defect": "F on S's site"}, "method": {"name": "DD-RSH-CAM supercell at one k-point, with the atoms relaxed from where r²SCAN+rVV10 left them after a search in PBEsol, and corrected for its size, with r²SCAN+rVV10's changes of energy in a larger supercell of 108 atoms", "program": "VASP 6.6.1, with our DFT code for the band gap and the permittivities, and pydefect 0.10.1 for the correction", "known_error": "Seventeen donors' levels were 0.19 eV from measured ones on average, but the six deeper than 0.1 eV were 0.4 off and the worst 1.7; those tests had no larger supercell and no relaxation in the hybrid."}, "notes": ["Charges from +1 to −1 were calculated, in a supercell of 54 atoms whose images lie 11.0 Å apart. There, at one mean-value k-point, away from Γ, VASP relaxed seven defect structures with PBEsol, and then, with r²SCAN+rVV10, the best at each charge that the defect held. A relaxation stops, often at its first step in the second functional, once it is predicted to gain under 4 meV more in the first or 8 meV in the second, and that gain is counted. One that runs out of steps may have up to 50 meV left. The size correction (after Kumagai and Oba) uses a static permittivity of 6 to 43 by axis.", "A DX centre isn't ruled out, since the search has missed that deep state of charge −1 in other such donors. Only the nearest neighbours are listed, so longer bonds may be left out.", "A shallow level's depth isn't the hybrid's own, since the model takes its mass and permittivity from the study in r²SCAN.", "The remaining notes are on the crystal's structure and ground state.", "The gap in r²SCAN+rVV10 is typically 20 to 30% too narrow, by our tests."], "caution": "Some of these results are doubtful; see the notes after them.", "structure": {"cell": {"a": 3.674, "c": 5.862}, "sites": [["Zr", "1a", 0, 0, 0], ["S", "2d", "1/3", "2/3", 0.2461]], "relaxed_in": "r²SCAN+rVV10", "starting_structure": "a calculated one from the Materials Project"}, "values": {"host_band_gap_eV": 1.9, "stable_charges": [1, 0], "further_charges_may_be_stable": true, "transition_levels": [{"charges": "+1/0", "above_valence_band_eV": 1.88, "below_conduction_band_eV": 0.02, "kind": "shallow donor"}]}, "ground_state": {"method": "r²SCAN+rVV10", "program": "our DFT code", "energy_above_hull_meV_per_atom": 0, "magnetic_order": "none"}, "notes_on_the_results": {"notes": ["VASP then relaxed the perfect cell and two of the defect's structures in DD-RSH-CAM, on the same lattice but without dispersion forces. The perfect cell's atoms moved by up to 0.02 Å, which gained 0.09 eV, and the defect's structures were given the same moves beforehand. The valence-band top is the perfect cell's highest level, moved by r²SCAN's step from its k-point to the true top. The gap of 1.90 eV is DD-RSH-CAM's by our DFT code on r²SCAN's structure, plus the 0.05 eV by which relaxing widened it at the cell's k-point. DD-RSH-CAM's share of exact exchange falls from 100% at short range to 12% at long range, which is the inverse of the crystal's electronic permittivity, and is half way between at 0.4 Å. Where a band edge is made of d levels whose shell isn't full, DD-RSH-CAM's gap can be far too wide: by 1 to 3 eV in the monoxides from MnO to NiO (Liu et al., 2020, J. Phys.: Condens. Matter 32, 015502). In our tests it is 0.7 eV too wide in TiO₂, whose shell is empty, and in LiCoO₂, whose cobalt has no moment, it is 6.5 eV where HSE06 gives 4.2.", "With r²SCAN+rVV10, VASP also relaxed the states that are stable or nearly so in a larger supercell, of 108 atoms whose images lie 14.0 Å apart, and corrected them likewise. That changed their energies by −0.07 eV at +1. DD-RSH-CAM wasn't run in that cell, and its energies at those charges are given the same changes.", "As the Fermi level rises through the gap, the defect's charge goes from +1 to 0. (+1/0) is shallow: no deeper state of its electron was found, and a hydrogen-like model with a calculated band mass of 0.68 free-electron masses binds it by roughly 0.019 eV. No negative state was found to be stable in the gap.", "Counting from the valence-band top, the study from r²SCAN+rVV10's energies, in HSE06's gap of 1.7 eV, has (+1/0) shallow, about 0.019 eV from the conduction-band bottom by a hydrogen-like model.", "At a charge of +1, it has 3 Zr at 2.31 to 2.34 Å, where S had 3 Zr at 2.55 Å, and lies 0.7 Å off the site.", "In DD-RSH-CAM some of the charge is in a band at a charge of 0, so that state is left out.", "The defect's own relaxation in DD-RSH-CAM gained 0.01 eV at +1.", "These further numbers aren't settled. A state at a charge of 0 isn't counted, since some of the charge is in a band. If it is counted, then by DD-RSH-CAM's own states, at +1 and 0, (+1/0) lies 0.12 eV below the conduction-band bottom. The energy of so spread an electron depends on the cell. At its one k-point, the perfect crystal's lowest empty level lies 0.25 eV above the conduction-band bottom, and the electron gains up to 0.21 eV by exchange with itself."]}, "run_times": {"this_property": ["Our DFT code, r²SCAN DFPT permittivity and Born charges with their ground state (3 atoms, 288 k-points, 288-point k-mesh for the density and further k-points of its own for the field's response): 11 s on 4 vCPUs (AMD EPYC).", "Our DFT code, RPA@r²SCAN dielectric matrix at one q-point with its ground state (3 atoms, 9 k-points, 615 empty bands, 150 eV screening cutoff): 2 s on 4 vCPUs (AMD EPYC).", "Our DFT code, DD-RSH-CAM single point (3 atoms, 288 k-points): 11 s on 16 vCPUs (AMD EPYC).", "Our DFT code, DD-RSH-CAM's screened stand-in single point with band energies (3 atoms, 288 k-points, bands at 3 k-points): 20 s on 16 vCPUs (AMD EPYC).", "Our DFT code, r²SCAN single point, 2 runs (3 atoms): 5 s (144 k-points) and 6 s (700 k-points) on 4 vCPUs (AMD EPYC).", "Our DFT code, r²SCAN single point with band energies, 3 runs (3 atoms): from 3 s (144 k-points, bands at 41 k-points) to 6 s (144 k-points, bands at 127 k-points) on 4 vCPUs (AMD EPYC), summing to 13 s.", "Our DFT code, HSE06 single point with band energies (3 atoms, 288 k-points, bands at 3 k-points): 21 s on 16 vCPUs (AMD EPYC).", "Our DFT code, r²SCAN DFPT Γ-point phonons, permittivity and Born charges with their ground state (3 atoms, 288 k-points, 288-point k-mesh for the density and further k-points of its own for the field's response): 17 s on 4 vCPUs (AMD EPYC).", "pydefect, finite-size charge corrections, 11 runs: 2 to 3 s each on 4 vCPUs, summing to 23 s.", "Its runs, timed or not, include those on the perfect crystal, and the semilocal search for the defect's structures."]}}